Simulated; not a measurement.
{"formula": "Cd2SeS", "space_group": "P3m1", "property": "point defect", "of": {"defect": "N on S's site"}, "method": {"name": "r²SCAN+rVV10 supercell at one k-point, searched from several starting structures in PBEsol, corrected for its size, and set against HSE06's band edges", "program": "VASP 6.6.1, with our DFT code for the band edges and the permittivity, and pydefect 0.10.1 for the correction", "known_error": "Twenty-four acceptors' levels were 0.26 eV from measured ones on average, and mostly too deep, and localised holes were up to 0.8 eV too deep; formation energies were 0.5 eV off for Schottky and Frenkel pairs, nearly all in halides, and a like calculation of neutral oxygen vacancies was 0.8 eV off."}, "notes": ["Charges from +3 to −1 were calculated, in a supercell of 48 atoms whose images lie 10.9 Å apart. There, at one mean-value k-point, away from Γ, VASP relaxed 16 defect structures with PBEsol, and then, with r²SCAN+rVV10, the best at each charge that the defect held. A relaxation stops, often at its first step in the second functional, once it is predicted to gain under 4 meV more in the first or 8 meV in the second, and that gain is counted. One that runs out of steps may have up to 50 meV left. The size correction (after Kumagai and Oba) uses a static permittivity of 9.1 to 9.6 by axis.", "N₂ is taken as no richer than at 1000 K and 1 bar, and all else is at 0 K.", "The remaining notes are on the crystal's structure and ground state.", "The gap in r²SCAN+rVV10 is typically 20 to 30% too narrow, by our tests."], "caution": "Some of these results are doubtful; see the notes after them.", "values": {"host_band_gap_eV": 1.73, "stable_charges": null, "transition_levels": [{"charges": "+2/+1", "above_valence_band_eV": null, "below_conduction_band_eV": null}, {"charges": "+1/0", "above_valence_band_eV": null, "below_conduction_band_eV": null}, {"charges": "0/-1", "above_valence_band_eV": 0.3, "below_conduction_band_eV": 1.43}], "formation_energy_with_fermi_level_at_valence_band_top_eV": {"+2": 3.34, "+1": null, "0": 3.53, "-1": 3.83}, "formation_energy_with_fermi_level_in_mid_gap_eV": 2.96, "growth_for_these_energies": {"favours_the_defect": "most", "chemical_potentials_from_elements_at_0_K_eV": {"N": -1.03, "S": -1.57}, "in_equilibrium_with": ["the phases into which the crystal would decompose, in its place", "elemental Cd", "N₂ gas at 1000 K and 1 bar", "solid CdS from the Materials Project"]}, "unpaired_electrons": {"+2": 1, "+1": 0, "0": 1, "-1": 0}}, "structure": {"cell": {"a": 4.227, "c": 6.896}, "sites": [["Cd", "1a", 0, 0, 0], ["Cd", "1b", "1/3", "2/3", 0.4787], ["Se", "1a", 0, 0, 0.6162], ["S", "1b", "1/3", "2/3", 0.111]], "relaxed_in": "r²SCAN+rVV10", "starting_structure": "a calculated one from the Materials Project"}, "ground_state": {"method": "r²SCAN+rVV10", "program": "our DFT code", "energy_above_hull_meV_per_atom": 7, "magnetic_order": "none"}, "notes_on_the_results": {"notes": ["Aligned by the mean electrostatic potential, HSE06's valence-band top lies 0.30 eV below r²SCAN+rVV10's, and its conduction-band bottom 0.25 eV above r²SCAN+rVV10's, whose gap is 1.19 eV with the supercell's settings. Unless it is said below, a deep level stays put while those edges move, so its depth changes by that edge's shift.", "At the level (0/−1) the hole is localised on a single N (one with 4 Cd neighbours), though it is at the point of spreading. Its energy is taken from the orbital that it empties, in the distorted cell with that orbital filled, since r²SCAN would spread it out, and moves with the valence-band top from r²SCAN to HSE06. In our tests holes that spread this far over their neighbours came out 0.2 to 0.3 eV too deep in a cell of the usual size. So this acceptor may really be shallow.", "At a charge of −1, it has 4 Cd at 2.18 Å, where S had 4 Cd at 2.55 Å. At a charge of +2, with one unpaired electron and 67% of the atoms' spin on one N, it has 1 S at 1.68 Å and 3 Cd at 2.30 to 2.66 Å, where S had 4 Cd at 2.55 Å (of which 1 Cd is now 4.75 Å away), and lies 1.4 Å off the site, and one S atom has moved 1.5 Å towards the defect's site. At a charge of 0 the defect has the localised hole. 35% of its orbital is on one N, with 14% in all on two Se and 7% on one Cd nearby. The N's 4 bonds to Cd, of 2.18 Å, lengthen by between 0.02 and 0.12 Å.", "These energies put the crystal 7 meV per atom above its competing phases of other formulas, which is within the functional's error, so it is taken as level with them, which narrows the chemical potentials' range or fixes them.", "The following capture's numbers are only for information, and aren't settled, since the carrier is loosely trapped, and in GaN such a one's emission came out 0.8 eV too low. At a charge of 0 the defect can capture an electron from the conduction-band bottom, which frees 1.43 eV. The atoms then move, by 3.2 amu^½ Å in mass-weighted distance, and give 0.28 eV to phonons, so the emission peaks at 1.16 eV. Of that relaxation, 0.10 eV is the correction for the cell's size, mostly for the ions' polarisation beyond it. The motion and its forces are only those within the cell. By the forces that set off that motion, the phonons' mean energy is 27 meV, and so the Huang–Rhys factor is 10. That makes the band 0.21 eV wide at half its height in the cold, and 0.30 eV at 300 K. The two states' parabolas cross 1.2 eV up, which is the classical barrier to capture without light. Any error in HSE06's gap passes into these energies.", "The closed shell at a charge of +1 came out unstable beside a stable open one, from whose structure it wasn't started. So a lower form or spin of it may have been missed, and its energy and levels aren't settled.", "These numbers aren't settled, and are only for information. The charges that came out stable are +2, 0 and −1. With the Fermi level at the valence-band top, the formation energy came out at 3.63 eV at a charge of +1. Counted from the valence-band top, the runs put the level (+2/0) at 0.09 eV.", "Its structure at a charge of +1 isn't described here, and may differ by bonds that are broken or made. Only the nearest neighbours are listed, so longer bonds may be left out."]}, "run_times": {"this_property": ["Our DFT code, r²SCAN single point, 2 runs (4 atoms): 7 s (144 k-points) and 11 s (450 k-points) on 4 vCPUs (AMD EPYC).", "Our DFT code, r²SCAN single point with band energies, 3 runs (4 atoms): from 7 s (144 k-points, bands at 3 k-points) to 11 s (240 k-points, bands at 4 k-points) on 4 vCPUs (AMD EPYC), summing to 28 s.", "Our DFT code, HSE06 single point (4 atoms, 196 k-points): 14 s on 16 vCPUs (AMD EPYC).", "Our DFT code, r²SCAN DFPT Γ-point phonons, permittivity and Born charges with their ground state (4 atoms, 243 k-points, further k-points of its own for the field's response): 39 s on 16 vCPUs (AMD EPYC).", "pydefect, finite-size charge corrections, 20 runs: 2 to 4 s each on 4 vCPUs, summing to 60 s.", "Its runs, timed or not, include those on the perfect crystal, and any on an element, but not those behind its hull of competing phases."]}}